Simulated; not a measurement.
{"material": "amorphous SiO₂/largely crystalline HfO₂ with an oxide layer of 75% Ba and 25% Ge", "family": "dipole layers between amorphous silica and largely crystalline hafnia", "design": {"dopant": "Ba", "codopant": "Ge", "share": 25}, "added_cations_1e14_per_cm2": {"Ba": 5.44, "Ge": 1.81}, "method": "Learned potentials made this structure. NEP89 quenched the two films, and PET-MAD relaxed them, and then, with every mass set to 25 u, melted the middle of the stack at 5000 K, held it at 3200 K for 4.5 ps, cooled it to 1400 K in 9 ps and then to 100 K, and relaxed it. r²SCAN at 500 eV (PAW, Γ point, dipole correction) then relaxed it for up to 12 steps, towards 0.12 eV/Å. Atoms tagged 0 stayed where the potentials put them, and those tagged 2 moved as one body. The undoped stacks' and crystalline oxides' values were calculated beforehand in the DFT code, with the same PAW files. A threshold shift is the vacuum step of a blank, which is the same stack with a layer of HfO₂, less this stack's.", "check_against_measurements": "This method missed its check: for six elements, differences between mean shifts were 0.32 V off, where 0.25 was allowed and predicting no change gives 0.44. That supports a large change's direction, and not its size. The other quantities are unchecked. No measured shift was compared for Ba. No measured shift was compared for Ge.", "limits": "There is no silicon channel, gate metal or fixed charge, and the layer was put at the interface by hand. The potentials have no explicit long-range electrostatics. PET-MAD's energies favour large dipoles more than r²SCAN's do, so it probably exaggerates differences between layers. The slab's free faces can set its gap. The melt's height is fixed by an assumed volume for each oxide, which the added thickness mostly repeats.", "note": "This is one small glass. Its step scatters from glass to glass by 0.6 to 1.2 V, depending on the layer, so only the mean of many is a prediction. A state's shares are as the DFT code divides it among the atoms, and another division would give other shares.", "zero_of_the_shifts": "The blank only adds HfO₂ to HfO₂, which should shift nothing, yet its vacuum step lies 0.26 ± 0.05 V from that of the stack with no layer, for an unknown cause. So the zero of these shifts is unsure by about that much, and those from the blank were mostly more negative than the measured ones.", "threshold_shift_of_all_cells_V": {"mean": -1.152, "standard_error": 0.093, "cells": 126, "mean_from_the_stack_with_no_layer": -0.889}, "r2SCAN": {"vacuum_step_hafnia_less_silica_eV": 0.557, "slab_gap_eV": 3.353, "highest_filled_state_shares": {"Si": 0.0, "O": 0.93, "Hf": 0.04, "Ge": 0.0, "Ba": 0.02}, "lowest_empty_state_shares": {"Si": 0.21, "O": 0.71, "Hf": 0.01, "Ge": 0.02, "Ba": 0.06}, "threshold_shift_V": -1.949, "largest_force_left_eV_per_angstrom": 0.104, "dopants": {"Ba": {"effective_coordination_number": 5.29, "oxygen_bond_angstrom": 2.685, "share_of_its_oxygens_on_Si": 0.26, "share_of_its_oxygens_on_Hf": 0.7}, "Ge": {"effective_coordination_number": 3.97, "oxygen_bond_angstrom": 1.763, "share_of_its_oxygens_on_Si": 0.12, "share_of_its_oxygens_on_Hf": 0.75}}, "Si_O_Si_bridges": 46, "oxygens_on_one_Si": 4, "O_O_bonds": 0}, "structure_from_the_learned_potentials": {"cell_angstrom": [10.5, 10.5, 30.0], "elements": "Si O O O O O O O O O Si Si O Si O O O O O Si O O Si Si Si O O Si O O O O O Si Si Si Si O O O Si O Si O O Si O Si O O O O O O O Si Si O O Si O Si Si O O Si O O O O O Si Hf Hf O Hf Hf O O O Hf O Hf O O O O O O O O O O O Hf Hf O O O O O O O O O O O Hf O O O Hf O Hf Hf O Hf O O Hf O Hf Hf O O Hf O O Hf O O Hf Hf O Hf O O O Hf O Hf O O Hf O O O Ge O Ba Ba Ba O Ba O O O Ba O O Ge Ba", "tags": "010010000000111110100001100110100011110101010110101010110010011000011110111212122212222222211122112221121221121212111212122211122111212111121221111111111111111111", "positions_angstrom": [[1.001, 0.464, 6.459], [0.997, 9.483, 10.166], [0.733, 9.462, 5.833], [10.414, 1.648, 6.118], [2.786, 9.298, 12.216], [9.079, 9.995, 8.797], [3.467, 5.588, 7.672], [7.79, 6.24, 5.471], [2.524, 7.428, 5.846], [0.857, 7.606, 7.784], [3.625, 1.691, 6.923], [9.263, 5.832, 6.054], [10.055, 2.807, 12.145], [4.295, 9.907, 11.973], [7.982, 1.456, 13.063], [7.758, 4.098, 12.443], [6.724, 6.488, 11.93], [1.061, 4.887, 8.021], [2.871, 2.192, 14.336], [0.24, 6.236, 8.414], [2.949, 3.075, 7.41], [9.174, 3.035, 8.151], [0.988, 7.881, 6.182], [7.858, 5.376, 11.447], [3.458, 2.955, 10.818], [4.939, 6.402, 5.523], [7.831, 2.153, 6.093], [0.582, 1.72, 11.545], [0.429, 6.429, 10.039], [4.55, 7.909, 7.603], [4.682, 2.127, 10.118], [6.599, 3.22, 8.151], [0.977, 0.293, 8.065], [2.572, 4.368, 8.284], [8.386, 2.596, 12.05], [0.053, 10.472, 9.292], [0.171, 6.659, 11.63], [7.404, 8.911, 10.661], [10.41, 6.859, 5.461], [5.362, 8.681, 12.321], [3.802, 6.824, 6.638], [7.925, 2.418, 10.46], [9.294, 2.764, 6.527], [7.866, 4.873, 9.894], [5.089, 1.95, 6.255], [6.23, 7.865, 11.193], [2.966, 4.147, 9.838], [7.906, 3.385, 9.128], [10.341, 1.283, 10.181], [3.947, 0.714, 8.156], [4.492, 0.761, 12.827], [9.305, 6.053, 7.678], [0.669, 0.326, 12.457], [6.349, 5.993, 7.633], [1.072, 5.943, 12.769], [4.22, 2.353, 13.51], [7.565, 9.588, 9.127], [6.233, 4.165, 5.696], [0.258, 8.228, 12.169], [6.339, 5.727, 6.026], [6.504, 0.295, 8.901], [4.981, 0.718, 9.368], [1.232, 9.451, 11.756], [2.498, 0.951, 6.011], [7.126, 8.416, 8.108], [6.422, 2.822, 6.564], [9.533, 4.225, 5.802], [9.142, 6.249, 11.805], [5.49, 7.284, 9.896], [4.071, 3.406, 12.232], [4.51, 10.064, 10.393], [5.906, 7.376, 8.338], [1.714, 3.072, 20.361], [9.004, 2.623, 20.363], [5.402, 2.918, 14.417], [8.811, 6.942, 24.11], [4.246, 5.632, 19.416], [1.807, 8.196, 22.525], [0.35, 6.886, 20.121], [1.81, 0.222, 22.72], [3.56, 9.609, 23.009], [5.31, 8.197, 22.527], [2.382, 7.25, 16.815], [0.063, 5.792, 24.533], [3.56, 2.986, 24.48], [8.81, 5.47, 22.724], [0.06, 8.232, 24.482], [5.308, 2.946, 22.524], [7.056, 2.984, 24.48], [7.059, 8.235, 24.485], [3.561, 0.546, 24.534], [3.304, 9.68, 20.776], [3.614, 4.12, 20.884], [7.063, 7.74, 15.984], [3.56, 4.357, 23.009], [0.06, 9.607, 23.012], [2.821, 0.738, 17.404], [9.625, 6.892, 14.781], [0.061, 2.984, 24.478], [7.059, 0.545, 24.539], [1.81, 2.947, 22.524], [9.026, 3.679, 18.708], [10.466, 4.165, 20.895], [3.561, 5.795, 24.536], [1.619, 8.072, 14.984], [8.809, 8.197, 22.527], [5.312, 0.221, 22.72], [7.115, 10.046, 19.19], [2.454, 8.716, 18.427], [5.309, 5.471, 22.721], [8.592, 8.665, 18.611], [7.06, 9.607, 23.014], [3.242, 1.796, 19.836], [1.812, 6.942, 24.107], [5.119, 2.669, 20.399], [4.191, 8.014, 15.958], [3.767, 10.462, 18.958], [8.809, 0.22, 22.725], [0.44, 7.062, 17.474], [5.311, 1.692, 24.108], [5.156, 3.807, 18.799], [8.81, 1.693, 24.109], [5.309, 6.942, 24.11], [7.058, 5.796, 24.534], [0.308, 1.694, 20.138], [7.203, 4.832, 18.58], [5.996, 6.351, 19.081], [0.061, 0.545, 24.534], [1.811, 1.694, 24.107], [7.05, 3.551, 20.602], [0.063, 9.284, 20.835], [1.919, 8.185, 20.422], [7.058, 4.358, 23.009], [7.318, 9.23, 20.896], [0.061, 4.358, 23.008], [1.432, 4.188, 18.721], [6.765, 4.197, 16.727], [8.507, 6.01, 19.992], [9.015, 7.856, 20.482], [1.813, 5.472, 22.717], [9.108, 7.676, 16.658], [3.556, 8.236, 24.479], [8.809, 2.946, 22.525], [10.236, 5.411, 18.878], [1.797, 5.568, 15.538], [5.934, 10.234, 15.343], [8.684, 5.888, 17.519], [0.83, 6.56, 14.469], [3.242, 6.805, 20.579], [2.91, 10.274, 15.05], [2.988, 3.392, 16.708], [6.036, 5.507, 14.867], [8.321, 1.079, 19.148], [8.31, 9.453, 13.788], [5.5, 9.414, 18.005], [9.322, 9.617, 16.08], [3.467, 5.841, 17.629], [7.302, 1.951, 15.761], [2.106, 2.102, 11.172], [5.578, 0.851, 19.629], [5.708, 8.822, 16.322], [0.173, 0.02, 18.224]]}, "structure_after_r2SCAN": {"cell_angstrom": [10.5, 10.5, 30.0], "elements": "Si O O O O O O O O O Si Si O Si O O O O O Si O O Si Si Si O O Si O O O O O Si Si Si Si O O O Si O Si O O Si O Si O O O O O O O Si Si O O Si O Si Si O O Si O O O O O Si Hf Hf O Hf Hf O O O Hf O Hf O O O O O O O O O O O Hf Hf O O O O O O O O O O O Hf O O O Hf O Hf Hf O Hf O O Hf O Hf Hf O O Hf O O Hf O O Hf Hf O Hf O O O Hf O Hf O O Hf O O O Ge O Ba Ba Ba O Ba O O O Ba O O Ge Ba", "tags": "010010000000111110100001100110100011110101010110101010110010011000011110111212122212222222211122112221121221121212111212122211122111212111121221111111111111111111", "positions_angstrom": [[1.001, 0.464, 6.459], [0.934, 9.391, 10.137], [0.733, 9.462, 5.833], [10.414, 1.648, 6.118], [2.758, 9.161, 12.107], [9.079, 9.995, 8.797], [3.467, 5.588, 7.672], [7.79, 6.24, 5.471], [2.524, 7.428, 5.846], [0.857, 7.606, 7.784], [3.625, 1.691, 6.923], [9.263, 5.832, 6.054], [10.035, 2.724, 12.155], [4.267, 9.75, 11.86], [7.979, 1.281, 12.972], [7.7, 3.965, 12.43], [6.86, 6.466, 11.927], [1.061, 4.887, 8.021], [2.686, 1.702, 14.181], [0.24, 6.236, 8.414], [2.949, 3.075, 7.41], [9.174, 3.035, 8.151], [0.988, 7.881, 6.182], [7.919, 5.272, 11.498], [3.427, 2.889, 10.84], [4.939, 6.402, 5.523], [7.831, 2.153, 6.093], [0.57, 1.638, 11.568], [0.401, 6.419, 10.016], [4.55, 7.909, 7.603], [4.668, 2.074, 10.143], [6.599, 3.22, 8.151], [0.977, 0.293, 8.065], [2.572, 4.368, 8.284], [8.365, 2.477, 12.024], [0.051, 10.446, 9.291], [0.256, 6.529, 11.631], [7.409, 8.882, 10.642], [10.41, 6.859, 5.461], [5.314, 8.541, 12.248], [3.802, 6.824, 6.638], [7.928, 2.37, 10.416], [9.294, 2.764, 6.527], [7.898, 4.85, 9.911], [5.089, 1.95, 6.255], [6.281, 7.789, 11.178], [2.966, 4.095, 9.839], [7.906, 3.385, 9.128], [10.34, 1.244, 10.181], [3.947, 0.714, 8.156], [4.521, 0.578, 12.715], [9.305, 6.053, 7.678], [0.628, 0.21, 12.418], [6.349, 5.993, 7.633], [1.355, 5.817, 12.563], [4.066, 2.047, 13.481], [7.565, 9.588, 9.127], [6.233, 4.165, 5.696], [0.267, 8.098, 12.181], [6.339, 5.727, 6.026], [6.504, 0.295, 8.901], [4.975, 0.683, 9.372], [1.193, 9.346, 11.725], [2.498, 0.951, 6.011], [7.126, 8.416, 8.108], [6.422, 2.822, 6.564], [9.533, 4.225, 5.802], [9.281, 5.992, 11.901], [5.535, 7.194, 9.889], [4.0, 3.235, 12.306], [4.491, 9.953, 10.291], [5.906, 7.376, 8.338], [2.039, 2.38, 20.283], [9.321, 1.944, 20.254], [5.171, 2.488, 14.545], [9.133, 6.188, 24.008], [4.493, 4.874, 19.234], [2.129, 7.442, 22.423], [0.639, 6.194, 20.008], [2.132, -0.532, 22.618], [3.882, 8.854, 22.907], [5.631, 7.442, 22.425], [2.694, 6.666, 16.747], [0.385, 5.038, 24.431], [3.882, 2.231, 24.378], [9.132, 4.716, 22.622], [0.382, 7.478, 24.38], [5.63, 2.192, 22.422], [7.378, 2.23, 24.378], [7.381, 7.48, 24.383], [3.883, -0.209, 24.432], [3.634, 8.938, 20.673], [3.945, 3.405, 20.769], [7.359, 7.142, 15.831], [3.882, 3.603, 22.907], [0.382, 8.853, 22.91], [3.175, 0.087, 17.302], [9.988, 6.32, 14.685], [0.382, 2.23, 24.376], [7.381, -0.209, 24.436], [2.132, 2.193, 22.422], [9.318, 2.997, 18.581], [10.778, 3.459, 20.78], [3.882, 5.04, 24.434], [1.921, 7.614, 14.991], [9.131, 7.442, 22.425], [5.634, -0.533, 22.618], [7.438, 9.352, 19.098], [2.725, 8.075, 18.324], [5.631, 4.717, 22.619], [8.907, 7.973, 18.502], [7.381, 8.853, 22.912], [3.553, 1.082, 19.772], [2.133, 6.188, 24.005], [5.452, 1.968, 20.309], [4.51, 7.438, 15.841], [4.082, 9.791, 18.894], [9.131, -0.534, 22.623], [0.764, 6.337, 17.34], [5.632, 0.938, 24.006], [5.483, 3.076, 18.674], [9.132, 0.938, 24.007], [5.631, 6.188, 24.008], [7.38, 5.041, 24.432], [0.633, 1.03, 19.98], [7.493, 4.195, 18.492], [6.229, 5.655, 19.006], [0.382, -0.209, 24.432], [2.133, 0.94, 24.005], [7.365, 2.862, 20.509], [0.374, 8.58, 20.723], [2.216, 7.479, 20.332], [7.38, 3.604, 22.907], [7.637, 8.52, 20.79], [0.383, 3.604, 22.906], [1.806, 3.562, 18.656], [6.987, 3.731, 16.601], [8.8, 5.319, 19.879], [9.318, 7.161, 20.388], [2.134, 4.718, 22.615], [9.396, 6.997, 16.554], [3.878, 7.481, 24.377], [9.131, 2.192, 22.423], [10.542, 4.728, 18.779], [2.252, 5.064, 15.247], [6.222, 9.657, 15.22], [8.984, 5.236, 17.424], [1.192, 6.118, 14.354], [3.477, 6.042, 20.368], [3.322, 9.732, 14.983], [3.107, 2.732, 16.591], [5.745, 5.07, 15.012], [8.636, 0.377, 19.097], [8.525, 9.018, 13.832], [5.825, 8.781, 17.881], [9.591, 8.967, 16.007], [3.833, 5.187, 17.383], [7.34, 1.566, 15.598], [2.082, 2.012, 11.132], [5.894, 0.137, 19.572], [6.031, 8.24, 16.206], [0.459, -0.672, 18.123]]}, "run_times": ["melt and quench of 2 cells with the learned potential PET-MAD, 64 runs (162 atoms): 2,371 to 5,927 s each on 4 vCPUs (AMD EPYC, Intel Xeon).", "r²SCAN relaxation, 126 runs (162 atoms): 121 to 983 s each on 16 vCPUs (AMD EPYC, Intel Xeon).", "HSE06 single point, 4 runs (162 atoms): 377 to 1,024 s each on 16 vCPUs (AMD EPYC, Intel Xeon).", "r²SCAN relaxation (162 atoms): 635 s on 16 vCPUs (AMD EPYC)."]}